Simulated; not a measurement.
{"formula": "Ga2SeS", "space_group": "P-3m1", "property": "surface energy and band edges", "of": {"face": "(0 0 0 1)", "termination": "S, with Ga at 1.03 Å beneath it as cut"}, "method": {"name": "r²SCAN+rVV10 on a slab, with HSE06 for the band edges that are marked so", "program": "dft", "known_error": "In our tests on ten faces, ionisation energies were on average 0.4 eV off in HSE06 and 0.8 in r²SCAN, and up to 1.1 and 1.7 too low (MgO), and seven faces' affinities 0.3 and 0.4 eV off on average, and up to 0.9 and 1.2; the surface energy is untested."}, "notes": ["Layers, chains or molecules can stay where the learned potential left them, with forces under the limit, so the outer atoms' moves are unsure.", "The cut breaks no bond between nearest neighbours.", "The slab is bare and stoichiometric. A learned potential (PET-OMat) chose its cut and starting positions, from which r²SCAN+rVV10 relaxed it, with its middle held. A reconstruction may have been missed.", "The remaining notes are on the crystal's structure and ground state.", "The gap in r²SCAN+rVV10 is typically 20 to 30% too narrow, by our tests."], "values": {"surface_energy_J_per_m2": 0.13, "cleavage_energy_meV_per_A2": 16.0, "ionisation_energy_eV": 5.67, "electron_affinity_eV": 3.96, "ionisation_energy_hse06_eV": 5.93, "electron_affinity_hse06_eV": 3.79, "gap_at_face_eV": 1.7, "tensile_surface_stress_averaged_over_directions_N_per_m": 0.1, "outer_atoms_move_out_from_slab_middle_A": {"S": 0.0}}, "structure": {"cell": {"a": 3.668, "c": 15.828}, "sites": [["Ga", "2d", "1/3", "2/3", 0.1655], ["Ga", "2d", "1/3", "2/3", 0.3193], ["Se", "2d", "1/3", "2/3", 0.6051], ["S", "2d", "1/3", "2/3", 0.8996]], "relaxed_in": "r²SCAN+rVV10", "starting_structure": "a calculated one from the Materials Project", "slab": {"atoms": 16, "thickness_A": 31.7, "surface_cell": {"a": 3.67, "b": 3.67, "gamma": 120.0}}}, "ground_state": {"method": "r²SCAN+rVV10", "program": "dft", "energy_above_hull_meV_per_atom": 11, "magnetic_order": "none"}, "notes_on_the_results": {"notes": ["Another cut of this face gives 0.13 J/m²."]}, "run_times": {"this_property": ["The learned potential PET-OMat, first guess at the structure, which DFT may not use (8 atoms): 9 s on 4 vCPUs (Intel Xeon).", "The learned potential PET-OMat, screening and relaxations of candidate slabs (at most 128 atoms, 14 faces): 7.5 min on 16 vCPUs (AMD EPYC).", "r²SCAN+rVV10 relaxation in a fixed cell, 2 runs (8 atoms, 25 k-points, cell with vacuum, 2 steps): 8 to 11 s each on 4 vCPUs (Intel Xeon).", "r²SCAN+rVV10 relaxation in a fixed cell, 2 runs (16 atoms, 25 k-points, cell with vacuum, 2 steps): 7 to 8 s each on 16 vCPUs (AMD EPYC).", "r²SCAN+rVV10 single point, 7 runs: from 3 s (8 atoms, 72 k-points) to 10 s (16 atoms, 36 k-points, cell with vacuum) on 4 vCPUs, summing to 44 s.", "r²SCAN+rVV10 single point with band energies, 2 runs (16 atoms, 36 k-points, bands at 16 k-points, cell with vacuum): 9 to 10 s each on 16 vCPUs.", "r²SCAN+rVV10 single point with band energies, 2 runs (8 atoms, bands at 1 k-point): 5 s (36 k-points) and 6 s (72 k-points) on 4 vCPUs (AMD EPYC).", "HSE06 single point (8 atoms, 72 k-points): 15 s on 16 vCPUs (AMD EPYC).", "HSE06 single point, 2 runs (8 atoms, 16 k-points, cell with vacuum): 9 s each on 16 vCPUs (AMD EPYC).", "Together these used 2.4 vCPU-hours.", "These runs were for 2 cuts of its faces together."]}}